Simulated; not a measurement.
{"formula": "CaRhAl5", "space_group": "P4/mmm", "property": "orbital make-up of the electronic states", "method": {"name": "r²SCAN, with Löwdin's projections of the states", "program": "our DFT code", "known_error": "In our tests on 61 crystals, our DFT code and VASP agreed within 0.05 eV on a centre and 1 point on a share nine times in ten, but another choice of orbitals often changes a share by 10 to 60% of itself, and typically moves a centre by 0.1 eV, or by 0.3 for an early metal's d and 0.7 for a metal's p."}, "notes": ["Our DFT code projects the states on free atoms' orbitals, made orthogonal by Löwdin's method, and our own script averages over energy, so counts and shares are approximate.", "A shell's centre is the mean energy of the middle 80% of its filled states, over all its element's atoms, and its marks are the means around their 10% and 90% points. Its count includes its share of the bonds, so a formally empty shell has one too.", "Energies are from the Fermi level, and states are counted down to −12 eV, or −17 for Al 3p. A shell may have gaps between its marks, so its centre is a mean and needn't be a level. Weight in a distant band can pull a mark far out, and the centre too.", "Densities of states are of both spins, and are converged to about 5%, except beside narrow peaks and in dips. Those at the Fermi level are averaged over about 0.1 eV, so beside a steep edge they take in its tail.", "The rest of the states lies in shells that aren't named, such as most elements' outer s, or in no orbital, as between the atoms. Most metals' empty p shells aren't projected on, so their neighbours' counts and shares take in part of that weight.", "The empty d shell of Ca is projected on for the shares, and not for the counts.", "The d shell of Ca is wide enough to take in part of the neighbours' states, so its weight at the Fermi level can be too high."], "values": {"filled_shells": {"Rh 4d": {"electrons_per_atom": 8.5, "centre_eV": -3.36, "lower_mark_eV": -5.0, "upper_mark_eV": -1.6}, "Al 3p": {"electrons_per_atom": 2.2, "centre_eV": -3.09, "lower_mark_eV": -6.8, "upper_mark_eV": -0.6}}, "states_at_the_fermi_level_per_eV_per_atom": 0.3, "mean_states_per_eV_per_atom_in_ranges_from_the_fermi_level": {"−1.5 to 0 eV": 0.41, "−0.3 to 0 eV": 0.33, "0 to 0.3 eV": 0.28, "0 to 1.5 eV": 0.29}, "shares_at_the_fermi_level_percent": {"Al 3p": 59, "Ca 3d": 16, "Rh 4d": 13, "the rest": 13}, "states_at_the_fermi_level_per_eV_per_atom_of_its_element": {"Ca 3d": 0.35, "Rh 4d": 0.26, "Al 3p": 0.25}}, "structure": {"cell": {"a": 4.291, "c": 6.878}, "sites": [["Ca", "1a", 0, 0, 0], ["Rh", "1b", 0, 0, 0.5], ["Al", "1c", 0.5, 0.5, 0], ["Al", "4i", 0, 0.5, 0.3049]], "relaxed_in": "r²SCAN", "starting_structure": "a calculated one from the Alexandria database"}, "ground_state": {"method": "r²SCAN", "program": "our DFT code", "energy_above_hull_meV_per_atom": 89, "magnetic_order": "none"}, "notes_on_the_results": {"notes": ["Within 1.5 eV of the Fermi level the density of states, per eV and atom and averaged over about 0.1 eV, is highest (0.53) at the lower end of that range. Within 1.5 eV of the Fermi level it is lowest (0.24) at +0.80 eV."]}, "run_times": {"this_property": ["Our DFT code, r²SCAN single point with density of states, 2 runs (7 atoms, 320 k-points, 2,250-point k-mesh for the density of states): 20 to 45 s each on 4 vCPUs.", "Of these, the runs added for the analysis of the shells (methods run: r²SCAN) used 3.0 vCPU-minutes.", "Of these, the runs added for the analysis of the Fermi level (methods run: r²SCAN) used 80 vCPU-seconds.", "A calculation may also rest on runs that weren't added for it."]}}